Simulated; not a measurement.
{"formula": "SrCa2Zn3", "space_group": "P4/mmm", "property": "orbital make-up of the electronic states", "method": {"name": "r²SCAN, with Löwdin's projections of the states", "program": "our DFT code", "known_error": "In our tests on 61 crystals, our DFT code and VASP agreed within 0.05 eV on a centre and 1 point on a share nine times in ten, but another choice of orbitals often changes a share by 10 to 60% of itself, and typically moves a centre by 0.1 eV, or by 0.3 for an early metal's d and 0.7 for a metal's p."}, "notes": ["Our DFT code projects the states on free atoms' orbitals, made orthogonal by Löwdin's method, and our own script averages over energy, so counts and shares are approximate.", "A shell's centre is the mean energy of the middle 80% of its filled states, over all its element's atoms, and its marks are the means around their 10% and 90% points. Its count includes its share of the bonds, so a formally empty shell has one too.", "In our tests against measurement (in arXiv:1505.05245 and arXiv:2007.11150), r²SCAN put the d states of Zn and Cd 1.6 to 3.2 eV too high.", "Energies are from the Fermi level, and states are counted down to −17 eV. A shell may have gaps between its marks, so its centre is a mean and needn't be a level. Weight in a distant band can pull a mark far out, and the centre too.", "Densities of states are of both spins, and are converged to about 5%, except beside narrow peaks and in dips. Those at the Fermi level are averaged over about 0.1 eV, so beside a steep edge they take in its tail.", "The empty d shells of Sr and Ca are projected on for the shares, and not for the counts.", "The d shells of Sr and Ca are wide enough to take in part of the neighbours' states, so their weight at the Fermi level can be too high."], "caution": "Some of these results are doubtful; see the notes after them.", "values": {"filled_shells": {"Zn 3d": {"electrons_per_atom": 10.0, "centre_eV": -7.16, "lower_mark_eV": -7.2, "upper_mark_eV": -7.1}}, "states_at_the_fermi_level_per_eV_per_atom": 0.68, "mean_states_per_eV_per_atom_in_ranges_from_the_fermi_level": {"−1.5 to 0 eV": 0.58, "−0.3 to 0 eV": 0.71, "0 to 0.3 eV": 0.59, "0 to 1.5 eV": 0.52}, "shares_at_the_fermi_level_percent": {"Ca 3d": 31, "Sr 4d": 19, "the rest": 49}, "states_at_the_fermi_level_per_eV_per_atom_of_its_element": {"Sr 4d": 0.79, "Ca 3d": 0.64, "Zn 3d": 0.005}}, "structure": {"cell": {"a": 3.739, "c": 11.138}, "sites": [["Sr", "1a", 0, 0, 0], ["Ca", "2g", 0, 0, 0.3399], ["Zn", "1d", 0.5, 0.5, 0.5], ["Zn", "2h", 0.5, 0.5, 0.1863]], "relaxed_in": "r²SCAN", "starting_structure": "a calculated one from the Alexandria database"}, "ground_state": {"method": "r²SCAN", "program": "our DFT code", "energy_above_hull_meV_per_atom": 42, "magnetic_order": "none"}, "notes_on_the_results": {"notes": ["Within 1.5 eV of the Fermi level the density of states, per eV and atom and averaged over about 0.1 eV, is highest (0.98) at −0.50 eV. It stays above half of that from −0.88 to +1.03 eV. Within 1.5 eV of the Fermi level it is lowest (0.24) at the lower end of that range.", "The rest of the states lies in shells that aren't named, such as most elements' outer s, or in no orbital, as between the atoms. At the Fermi level it is so large that the named shells are a poor description. Most metals' empty p shells aren't projected on, so their neighbours' counts and shares take in part of that weight."]}, "run_times": {"this_property": ["Our DFT code, r²SCAN single point with density of states, 2 runs (6 atoms, 400 k-points, 1,944-point k-mesh for the density of states): 36 s each on 4 vCPUs (AMD EPYC).", "Of these, the runs added for the analysis of the shells (methods run: r²SCAN) used 2.4 vCPU-minutes.", "Of these, the runs added for the analysis of the Fermi level (methods run: r²SCAN) used 2.4 vCPU-minutes.", "A calculation may also rest on runs that weren't added for it."]}}